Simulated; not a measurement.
{"formula": "Pt4GaAl", "space_group": "Cmcm", "property": "relaxed structure and formation energy", "method": {"name": "r²SCAN", "program": "our DFT code", "known_error": "On alloys and other crystals with few anions or none in our tests, it missed measured formation enthalpies by 0.05 eV per atom and volumes by 1.5% on average. Its competing phases and elements may have used any of our builds. Put on one zero, their energies agreed within 0.13 meV per atom in nine of ten, but about one magnetic run in fifty ended in another state."}, "notes": ["A learned potential took the relaxation's first steps, and DFT finished it. No distortion of lower symmetry was looked for, except any that an order of spins or orbitals brings, so the crystal may be unstable against one.", "The values with spin–orbit coupling rest on a further run, with no atom moved. All the others leave it out. In our tests on six compounds, our DFT code and VASP differed by 0.01 eV per atom on average in the coupling's effect on the formation energy.", "The hull is built from a list of measured and predicted phases of these elements, in the same method. Most of those were relaxed by a learned potential and then loosely by DFT, which in a few left the potential's cell as it was.", "In our tests the cohesive energies of 22 transition metals missed by 0.4 eV per atom on average, and a compound carries its elements' errors in proportion.", "The states at the Fermi level are averaged over about 0.1 eV.", "A label such as Pt1 counts that element's sites, in the structure's order.", "The formation energy is relative to fcc Pt, α-Ga and fcc Al.", "Our list of phases has no other structure of this formula, so none was compared."], "structure": {"cell": {"a": 3.862, "b": 12.404, "c": 7.48}, "sites": [["Pt", "4a", 0, 0, 0], ["Pt", "4c", 0, 0.1561, 0.25], ["Pt", "8f", 0, 0.3373, 0.0361], ["Ga", "4c", 0, 0.5098, 0.25], ["Al", "4c", 0, 0.8033, 0.25]], "relaxed_in": "r²SCAN", "before_relaxation": {"source": "a calculated one from the Alexandria database", "space_group": "Cmcm", "cell": {"a": 3.904, "b": 12.491, "c": 7.538}, "sites": [["Pt", "4a", 0, 0, 0], ["Pt", "4c", 0, 0.1568, 0.25], ["Pt", "8f", 0, 0.3372, 0.0349], ["Ga", "4c", 0, 0.5106, 0.25], ["Al", "4c", 0, 0.8046, 0.25]]}}, "values": {"formation_energy_eV_per_atom": -0.682, "energy_above_hull_meV_per_atom": 59, "cohesive_energy_eV_per_atom": 5.54, "band_gap_eV": 0.0, "states_at_fermi_level_per_eV_per_atom": 0.37, "unenhanced_sommerfeld_coefficient_mJ_per_K2_per_mol_of_atoms": 0.86, "density_g_per_cm3": 16.26, "volume_Å3_per_atom": 14.93, "magnetic_order": "none", "formation_energy_with_spin_orbit_eV_per_atom": -0.644, "band_gap_with_spin_orbit_eV": 0.0, "states_at_fermi_level_with_spin_orbit_per_eV_per_atom": 0.38, "dimensions_of_bonding": 3, "is_polar": false, "nearest_neighbours_Å": {"Pt–Al": 2.54, "Pt–Ga": 2.65}, "neighbours": {"Pt1": "4 Ga at 2.69 Å, 6 Pt (2 at 2.69 and 4 at 2.81 Å) and 2 Al at 3.07 Å [cuboctahedron]", "Pt2": "2 Ga at 2.65 Å, 2 Al at 2.66 Å and 8 Pt (2 at 2.69, 2 at 2.76 and 4 at 2.88 Å) [cuboctahedron]", "Pt3": "3 Al (2 at 2.54 and 1 at 2.76 Å), 2 Ga at 2.67 and 2.86 Å and 7 Pt at 2.76 to 2.95 Å", "Ga": "10 Pt at 2.65 to 2.86 Å and 2 Al at 3.21 Å", "Al": "10 Pt at 2.54 to 3.07 Å and 2 Ga at 3.21 Å"}, "shortest_distances_of_other_pairs_Å": {"Ga–Ga": 3.75, "Al–Al": 3.86}, "lowest_mixture_of_other_formulas": [{"formula": "Pt2Al", "space_group": "Pmma", "share_of_atoms": 0.5, "formation_energy_eV_per_atom": -0.906, "structure_is_from": "the Materials Project"}, {"formula": "Pt2Ga", "space_group": "Pnma", "share_of_atoms": 0.5, "formation_energy_eV_per_atom": -0.576, "structure_is_by_analogy": true}], "energy_above_that_mixture_meV_per_atom": 59}, "notes_on_the_results": {"notes": ["No lower state came from starting with parallel spins."]}, "run_times": {"relaxation_and_ground_state": ["The learned potential PET-MAD, first guess at the structure, which DFT may not use (12 atoms): 12 s on 4 vCPUs (AMD EPYC).", "Our DFT code, r²SCAN single point, 4 runs (12 atoms): from 16 s (48 k-points, spin-polarised) to 47 s (225 k-points, spin-polarised, light settings) on 4 vCPUs (Intel Xeon), summing to 1.9 min.", "Our DFT code, r²SCAN single point (12 atoms, 540 k-points): 8 s on 16 vCPUs (AMD EPYC).", "Our DFT code, r²SCAN relaxation, 2 runs (12 atoms): 15 s (240 k-points, 6 steps) and 17 s (540 k-points, 4 steps) on 16 vCPUs (Intel Xeon).", "Our DFT code, r²SCAN single point with band energies (12 atoms, 240 k-points, bands at 204 k-points): 10 s on 16 vCPUs (AMD EPYC).", "Our DFT code, r²SCAN single point with density of states (12 atoms, 108 k-points, 864-point k-mesh for the density of states): 14 s on 16 vCPUs (Intel Xeon).", "Our DFT code, r²SCAN+SOC single point with density of states (12 atoms, 108 k-points, 864-point k-mesh for the density of states): 37 s on 16 vCPUs (AMD EPYC).", "Together these used 35 vCPU-minutes."]}}